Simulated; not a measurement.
{"formula": "AgCuS", "space_group": "Pnma", "property": "point defect", "of": {"defect": "P on S's site"}, "method": {"name": "HSE06 supercell at one k-point, with the atoms held where r²SCAN left them after a search in PBEsol, and corrected for its size", "program": "VASP 6.6.1, with our DFT code for the band gap and the permittivities, and pydefect 0.10.1 for the correction"}, "notes": ["Charges from +1 to −1 were calculated, in a supercell of 48 atoms whose images lie 10.3 Å apart. There, at one mean-value k-point, away from Γ, VASP relaxed nine defect structures with PBEsol, and then, with r²SCAN, the best at each charge that the defect held. A relaxation stops, often at its first step in the second functional, once it is predicted to gain under 4 meV more in the first or 8 meV in the second, and that gain is counted. One that runs out of steps may have up to 50 meV left. The size correction (after Kumagai and Oba) uses a static permittivity of 12 to 22 by axis. Of two sites it is on the one that is lowest at a charge of −1, by 0.00 eV in PBEsol. Its other charges were started only there, and on another site its levels may differ.", "Only the nearest neighbours are listed, so longer bonds may be left out.", "The remaining notes are on the crystal's structure and ground state.", "A measured crystal that otherwise matches it is reported with a distortion to a lower symmetry, which the calculated one lacks.", "r²SCAN puts Cu's and Ag's filled d levels too high, so such a compound's gap is typically 0.6 to 1.1 eV too narrow, and can close."], "caution": "Some of these results are doubtful; see the notes after them.", "structure": {"cell": {"a": 8.156, "b": 3.98, "c": 6.577}, "sites": [["Ag", "4c", 0.0127, 0.25, 0.1787], ["Cu", "4c", 0.24, 0.25, 0.8015], ["S", "4c", 0.2268, 0.25, 0.4519]], "relaxed_in": "r²SCAN", "starting_structure": "a measured one from the Crystallography Open Database"}, "values": {"host_band_gap_eV": 1.22, "stable_charges": [0, -1], "transition_levels": [{"charges": "0/-1", "above_valence_band_eV": null, "below_conduction_band_eV": null}]}, "ground_state": {"method": "r²SCAN", "program": "our DFT code", "energy_above_hull_meV_per_atom": 17, "magnetic_order": "none"}, "notes_on_the_results": {"notes": ["VASP then ran HSE06 on three of the defect's structures and on the perfect cell, with the atoms held. Those are the states that were stable in r²SCAN or might become so, and the hybrid hasn't tested any other charge. The valence-band top is the perfect cell's highest level, moved by r²SCAN's step from its k-point to the true top, and the gap of 1.2 eV is HSE06's by our DFT code.", "A carrier is widely spread in the hybrid. In so small a cell its exchange with itself and the size correction then make its level too deep, so that isn't settled. In our tests such acceptors came out 0.15 to 0.35 eV deeper than measured.", "As the Fermi level rises through the gap, the defect's charge goes from 0 to −1. (0/−1) isn't settled, and came out 0.28 eV above the valence-band top and 0.94 eV below the conduction-band bottom. No positive state was found to be stable in the gap (though the crossing (+1/0) lies only 0.10 eV inside the valence band).", "Counting from the valence-band top, the study from r²SCAN's energies, in the same gap, has (0/−1) shallow, about 0.033 eV from the valence-band top by a hydrogen-like model.", "At a charge of −1, it has 3 Cu at 2.24 Å and 4 Ag at 2.44 to 2.85 Å, where S had 3 Cu at 2.24 to 2.30 Å and 2 Ag at 2.50 Å. At a charge of 0, with one unpaired electron and 54% of the atoms' spin on four Cu, one P and two S, it has 3 Cu at 2.24 to 2.27 Å and 4 Ag at 2.44 to 2.78 Å, where S had 3 Cu at 2.24 to 2.30 Å and 2 Ag at 2.50 Å.", "At a charge of 0 a carrier has a wide orbital, which in so small a cell gains up to 0.15 eV too much by exchange with itself, so it may be bound that much less.", "The remaining notes are on the crystal's structure and ground state.", "The crystal's relaxation began in space group Pmc2_1 with 12 atoms in the primitive cell, and ended within 0.03 Å of the higher symmetry of space group Pnma."], "on_the_method": {"known_error": "Only two deep acceptors' levels were checked, which were 0.06 and 0.13 eV deeper than measured."}}, "run_times": {"this_property": ["Our DFT code, r²SCAN single point, 2 runs (12 atoms): 11 s (54 k-points) and 27 s (200 k-points) on 4 vCPUs (AMD EPYC).", "Our DFT code, HSE06 single point with band energies (12 atoms, 72 k-points, bands at 2 k-points): 1.9 min on 16 vCPUs (AMD EPYC).", "Our DFT code, r²SCAN single point with band energies (12 atoms, 108 k-points, bands at 4 k-points): 17 s on 4 vCPUs (AMD EPYC).", "Our DFT code, r²SCAN DFPT Γ-point phonons, permittivity and Born charges with their ground state (12 atoms, 200 k-points, further k-points of its own for the field's response): 2.9 min on 16 vCPUs (AMD EPYC).", "pydefect, finite-size charge corrections, 11 runs: 1 to 3 s each on 4 vCPUs, summing to 22 s.", "Its runs, timed or not, include those on the perfect crystal, and the semilocal search for the defect's structures."]}}